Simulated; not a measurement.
{"formula": "RbCaYBr6", "space_group": "P-31c", "property": "relaxed structure and formation energy", "method": {"name": "r²SCAN+rVV10", "program": "dft"}, "notes": ["A learned potential took the relaxation's first steps, and DFT finished it. No distortion of lower symmetry was looked for, except any that an order of spins or orbitals brings, so the crystal may be unstable against one.", "The hull is built from a list of measured and predicted phases of these elements, in the same method. Most of those were relaxed by a learned potential and then loosely by DFT, which in a few left the potential's cell as it was.", "In our tests the cohesive energies of 22 transition metals missed by 0.4 eV per atom on average, and a compound carries its elements' errors in proportion.", "The formation energy is relative to bcc Rb, fcc Ca, hcp Y (ferromagnetic in r²SCAN+rVV10, unlike the real metal; the moments lower that metal by about 40 meV per Y atom) and solid Br₂.", "Our list of phases has no other structure of this formula, so none was compared.", "The gap of a halide in r²SCAN+rVV10 is typically 25 to 35% too narrow, by our tests."], "values": {"formation_energy_eV_per_atom": -2.171, "energy_above_hull_meV_per_atom": 14, "cohesive_energy_eV_per_atom": 3.98, "band_gap_eV": 5.01, "gap_is_direct": false, "least_direct_gap_eV": 5.03, "density_g_per_cm3": 3.44, "volume_Å3_per_atom": 37.26, "magnetic_order": "none", "dimensions_of_bonding": 3, "is_polar": false, "nearest_neighbours_Å": {"Y–Br": 2.8, "Ca–Br": 2.88, "Rb–Br": 3.37}, "neighbours": {"Rb": "6 Br at 3.37 Å [RbBr₆ octahedron]", "Ca": "6 Br at 2.88 Å [CaBr₆ octahedron, angles 81 to 98°]", "Y": "6 Br at 2.80 Å [YBr₆ octahedron, angles 84 to 98°]", "Br": "1 Y at 2.80 Å, 1 Ca at 2.88 Å and 1 Rb at 3.37 Å"}, "lowest_mixture_of_other_formulas": [{"formula": "RbY2Br7", "space_group": "Pnma", "share_of_atoms": 0.556, "formation_energy_eV_per_atom": -2.134, "structure_is_by_analogy": true}, {"formula": "RbCaBr3", "space_group": "Cmcm", "share_of_atoms": 0.278, "formation_energy_eV_per_atom": -2.219, "structure_is_by_analogy": true}, {"formula": "CaBr2", "space_group": "R-3m", "share_of_atoms": 0.167, "formation_energy_eV_per_atom": -2.298, "structure_is_from": "Alexandria"}], "energy_above_that_mixture_meV_per_atom": 14}, "structure": {"cell": {"a": 7.393, "c": 14.17}, "sites": [["Rb", "2b", 0, 0, 0], ["Ca", "2c", "1/3", "2/3", 0.25], ["Y", "2d", "2/3", "1/3", 0.25], ["Br", "12i", 0.0087, 0.3803, 0.6347]], "relaxed_in": "r²SCAN+rVV10", "before_relaxation": {"source": "a calculated one from the Alexandria database", "space_group": "P-31c", "cell": {"a": 7.49, "c": 15.05}, "sites": [["Rb", "2b", 0, 0, 0], ["Ca", "2c", "1/3", "2/3", 0.25], ["Y", "2d", "2/3", "1/3", 0.25], ["Br", "12i", 0.0098, 0.3791, 0.6413]]}}, "notes_on_the_results": {"notes": ["Through its 6 Br, Ca shares edges with 3 Y. Through its 6 Br, Y shares edges with 3 Ca. That count leaves out Rb.", "The CaBr₂ in the mixture lies 7 meV per atom below a measured form, which is in space group Pnnm (COD 4031227).", "No moments survive from a start with parallel spins.", "The band gap is indirect, from a point near k = (0.33, 0, 0) to M. At their nearest, the two edges' k-points lie 0.16 Å⁻¹ apart. The least direct gap lies at M. Here k is in the reciprocal axes of the conventional cell."], "on_the_method": {"known_error": "On compounds with a large volume per atom in our tests, it missed measured formation enthalpies by 0.06 eV per atom and volumes by 1.7% on average. Its competing phases and elements may have used any of our builds. Put on one zero, their energies agreed within 0.13 meV per atom in nine of ten, but about one magnetic run in fifty ended in another state."}}, "run_times": {"relaxation_and_ground_state": ["The learned potential PET-MAD, first guess at the structure, which DFT may not use (18 atoms): 12 s on 4 vCPUs (AMD EPYC).", "r²SCAN+rVV10 single point (18 atoms, 18 k-points, spin-polarised): 24 s on 4 vCPUs (Intel Xeon).", "r²SCAN+rVV10 relaxation, 2 runs (18 atoms): 10 s (75 k-points, 2 steps) and 11 s (18 k-points, 7 steps) on 16 vCPUs.", "r²SCAN+rVV10 single point with band energies, 3 runs (18 atoms, 18 k-points): from 5 s (bands at 21 k-points) to 16 s (bands at 29 k-points) on 16 vCPUs, summing to 28 s.", "Together these used 15 vCPU-minutes."]}}